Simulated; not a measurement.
{"formula": "GaS", "space_group": "P6_3/mmc", "property": "the elastic constants, and the bulk, shear and Young's moduli", "method": {"name": "small strains, starting from the crystal as relaxed in r²SCAN", "program": "VASP 6.6.1", "run_in": "r²SCAN", "as_run": ["VASP strained the relaxed crystal, in r²SCAN."], "by_quantity": ["bulk modulus: r²SCAN, Hill's mean"], "in_general": "The cell is strained slightly along each independent direction, its atoms are relaxed, and the elastic constants are read from the stresses, in the ground state's own method and magnetic order. The moduli are Hill's means for a dense polycrystal at 0 K. They say how a perfect crystal gives at first, and nothing of when it yields or breaks. Our DFT code, VASP or ABINIT gives the forces and stresses, and our own scripts fit the constants to them. Outside our DFT code they also relax the atoms, and they correct VASP's stress for its cutoff."}, "notes": ["VASP strained the relaxed crystal, in r²SCAN."], "caution": "Some of these results are doubtful; see the notes after them.", "values": {"bulk_modulus_in_GPa": 24, "shear_modulus_in_GPa": 17, "Young's_modulus_in_GPa": 41}, "structure": {"cell": {"a": 3.595, "c": 16.193}, "sites": [["Ga", "4f", "1/3", "2/3", 0.1746], ["S", "4f", "1/3", "2/3", 0.6086]], "relaxed_in": "r²SCAN", "starting_structure": "a measured one from the Crystallography Open Database"}, "notes_on_the_results": {"notes": ["Elastic constants in GPa (atoms relaxed under strains of about 1%, x along a and y in the plane of a and b): C₁₁ = 118, C₁₂ = 29.7, C₁₃ = 5.0, C₃₃ = 13.3, C₄₄ = 5.3.", "A polycrystal, by Hill's mean: bulk modulus 24.4 GPa, shear modulus 17.0 GPa, Young's modulus 41.5 GPa, Poisson's ratio 0.22. The crystal is so anisotropic that the mean is only a rough guide, since Reuss's and Voigt's bounds put the bulk modulus between 12.4 and 36.5 GPa and the shear modulus between 9.3 and 24.8 GPa."]}, "run_times": {"this_calculation": ["The learned potential PET-OMat, finite-difference Hessian to precondition DFT's relaxation, 5 runs (8 atoms): 7 to 10 s each on 4 vCPUs (AMD EPYC), summing to 41 s.", "VASP, r²SCAN relaxation in a fixed cell for the elastic constants, 3 runs (8 atoms, 128 k-points): from 9.2 min (2 steps) to 14 min (3 steps) on 4 vCPUs (AMD EPYC), summing to 33 min.", "VASP, r²SCAN relaxation in a fixed cell for the elastic constants, 2 runs (8 atoms, 128 k-points, 7 steps): 18 to 24 min each on 16 vCPUs (AMD EPYC).", "Together these used 14 vCPU-hours."]}}